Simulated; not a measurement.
{"formula": "Ba2Pd2Au", "space_group": "Immm", "property": "Mössbauer parameters", "of": {"nucleus": "197Au"}, "method": {"name": "r²SCAN", "program": "dft", "known_error": "Those of linear gold(I) were 11 to 38% too small, and those of square-planar gold(III) up to 1.9 mm/s off, most of all where the measured one is near zero."}, "notes": ["Spin–orbit coupling is left out, which can move the gradients at and beside Au. In our tests it moved some heavy elements' by next to nothing, and Bi's in Bi₂Se₃ by over half.", "The line was fitted to shifts from −1.47 to +2.45 mm/s, so one outside that range may be further off."], "structure": {"cell": {"a": 4.901, "b": 5.758, "c": 9.376}, "sites": [["Ba", "4i", 0, 0, 0.3037], ["Pd", "4g", 0, 0.2529, 0], ["Au", "2b", 0, 0.5, 0.5]], "relaxed_in": "r²SCAN", "starting_structure": "a calculated one from the Alexandria database"}, "values": {"sites": {"Au": {"isomer_shift_mm_per_s": null, "quadrupole_splitting_mm_per_s": -3.97, "Vzz_1e21_V_per_m2": -35.6, "asymmetry": 0.57, "Vzz_axis": "along a"}}}, "ground_state": {"method": "r²SCAN", "program": "dft", "energy_above_hull_meV_per_atom": 37, "magnetic_order": "none"}, "notes_on_the_results": {"notes": ["The parameters are for atoms at rest. Velocities are for the γ ray of 77.3 keV. The splitting has the sign of eQVzz, for the ground level's tabulated quadrupole moment Q of +547 mb (Stone, IAEA, INDC(NDS)-0833, 2021).", "At Au the isomer shift comes out as +5.22 mm/s.", "By Löwdin's projections in the DFT code, Au's d orbitals hold 9.71 electrons, and dxy + dx²−y² − (dxz + dyz)/2 − dz² is 0.00, with z along the axis of Vzz. These counts move charge from anions to cations, so they compare only between sites with like neighbours, and to about 0.03 electron. A positive imbalance makes Vzz more positive, but uneven p orbitals, which aren't counted, often outweigh it.", "The isomer shift is against a source in Pt, from the density at the nucleus by a straight line that is fitted to the measured shifts of 12 sites. It misses those by nearly a fifth of their range, so the shift isn't given as a value."]}, "run_times": {"this_property": ["r²SCAN single point with electric field gradients (5 atoms, 3,456 k-points): 1.8 min on 4 vCPUs (Intel Xeon).", "r²SCAN single point with electric field gradients on a coarser k-mesh as a check (5 atoms, 1,568 k-points): 24 s on 4 vCPUs (Intel Xeon).", "r²SCAN single point (5 atoms, 720 k-points): 19 s on 4 vCPUs (AMD EPYC).", "Together these used 9.9 vCPU-minutes."]}}